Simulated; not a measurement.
{"formula": "Pt3Si", "space_group": "Pnma", "property": "surface energy and work function", "of": {"face": "(0 1 0)", "termination": "Pt, with PtSi at 1.53 Å beneath it as cut"}, "method": {"name": "r²SCAN on a slab", "program": "dft", "known_error": "In our r²SCAN tests, work functions were 0.2 eV too low on average and up to 0.7 (37 faces of 16 crystals), and five elements' mean surface energies within 21% of measurement; compounds' are untested."}, "notes": ["The surface stress is rough: in our test on one face of a metal, it went from 0.8 to 1.9 N/m with the mesh and the thickness.", "The cut breaks 44.7 Pt–Pt (2.81 to 3.00 Å) and 12.8 Pt–Si (2.55 Å) bonds per nm², for the two new faces together.", "The slab is bare and stoichiometric. A learned potential (PET-OMat) chose its cut and starting positions, from which r²SCAN relaxed it. A reconstruction may have been missed, and no other thickness was tried.", "The values leave out spin–orbit coupling."], "values": {"surface_energy_J_per_m2": 1.66, "work_function_eV": 5.15, "tensile_surface_stress_averaged_over_directions_N_per_m": 1.6, "outer_atoms_move_out_from_slab_middle_A": {"Pt": -0.18}}, "structure": {"cell": {"a": 5.656, "b": 7.574, "c": 5.54}, "sites": [["Pt", "4c", 0.0043, 0.25, 0.0796], ["Pt", "8d", 0.1807, 0.0482, 0.6867], ["Si", "4c", 0.4127, 0.25, -0.0023]], "relaxed_in": "r²SCAN", "starting_structure": "a calculated one from the Materials Project", "slab": {"atoms": 32, "thickness_A": 15.1, "surface_cell": {"a": 5.66, "b": 5.54, "gamma": 90.0}}}, "ground_state": {"method": "r²SCAN", "program": "dft", "energy_above_hull_meV_per_atom": 72, "magnetic_order": "none"}, "run_times": {"this_property": ["The learned potential PET-OMat, first guess at the structure, which DFT may not use (16 atoms): 9 s on 4 vCPUs (AMD EPYC).", "The learned potential PET-OMat, screening and relaxations of candidate slabs, 3 runs (at most 112 atoms): from 80 s (1 face) to 6.1 min (14 faces) on 16 vCPUs (AMD EPYC), summing to 9.4 min.", "r²SCAN relaxation in a fixed cell, 4 runs (cell with vacuum): from 42 s (32 atoms, 49 k-points, 6 steps) to 90 s (48 atoms, 28 k-points, 7 steps) on 16 vCPUs (AMD EPYC), summing to 4.9 min.", "r²SCAN single point, 7 runs: from 24 s (16 atoms, 960 k-points) to 87 s (32 atoms, 80 k-points, cell with vacuum) on 16 vCPUs (AMD EPYC), summing to 5.3 min.", "Together these used 5.3 vCPU-hours.", "These runs were for 4 cuts of its faces together."]}}